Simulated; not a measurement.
{"formula": "Cs2NaCdF6", "space_group": "Fm-3m", "property": "optical response and colour of a metal", "method": {"name": "r²SCAN", "program": "dft", "known_error": "In our tests on 21 metals, its reflectance near 633 nm missed the measured one by 4 percentage points in the median, but by 19 to 28 in copper, TiN and AuAl₂, and in an earlier test by 38 in VN."}, "notes": ["The spectrum is that of independent particles, without local fields or spin–orbit coupling. The free electrons' damping isn't calculated, but taken as 0.1 eV. The transitions between bands are smeared by 0.1 eV, and their lifetimes, which would smooth peaks and dips, are left out.", "A reflectance is a flat surface's at normal incidence, and the colour is that of its mirror reflection in daylight. They and ε are means over polarisations. The film is free-standing and has that mean ε, and the sunlight is AM1.5G. The sphere is far smaller than the wavelength, and a value for a range is a mean over photon energy.", "These are the figures of the magnetic order that is given, and can change much with that order. The plasma energy and colour can be far off if the moments are false.", "The lowest plasmon is taken as the first energy at which ε₁ rises through zero with an ε₂ under 2, or under 5 if that zero is sharp. The strongest peak of energy loss can lie far higher.", "The remaining notes are on the crystal's structure and ground state.", "Without a U, r²SCAN can turn an insulating oxide or halide with moments into a metal.", "r²SCAN can give a metal moments that are too large, or that the real one lacks, and can choose the wrong order."], "caution": "The crystal's structure or ground state is in some doubt; see the notes after the results.", "values": {"unscreened_plasma_energy_of_free_electrons_eV": 0.68, "lowest_plasmon_eV": 0.56, "interband_onset_eV": null, "width_of_clear_window_above_plasmon_eV": 0.21, "reflectance_percent": {"450 nm": 0, "550 nm": 25, "633 nm": 25, "650 nm": 23}, "permittivity_at_633_nm": {"ε1": 3.7, "ε2": 5.4}, "interband_ε2": {"0.5 eV": 0.27, "0.75 eV": 0.78, "1 eV": 2.6, "1.25 eV": 1.7, "1.5 eV": 0.15, "2 eV": 5.6, "3 eV": 0.0, "5 eV": 0.03}, "colour_CIELAB": {"L*": 58, "a*": -20, "b*": 70, "C*": 73}, "sunlight_absorbed_by_an_opaque_piece_percent": 87, "daylight_through_a_10_nm_film_percent": 77, "absorption_of_a_small_sphere_in_water_um2_per_um3": {"400 to 700 nm": 12, "700 to 1350 nm": 4.4}, "mean_interband_ε2_from_800_to_2500_nm": 1.3}, "structure": {"cell": {"a": 8.916}, "sites": [["Cs", "8c", 0.25, 0.25, 0.25], ["Na", "4a", 0, 0, 0], ["Cd", "4b", 0.5, 0.5, 0.5], ["F", "24e", 0.2591, 0, 0]], "relaxed_in": "r²SCAN", "starting_structure": "a calculated one from the Alexandria database"}, "ground_state": {"method": "r²SCAN", "program": "dft", "energy_above_hull_meV_per_atom": 4, "magnetic_order": "ferromagnetic"}, "notes_on_the_results": {"notes": ["With the transitions between bands, the lowest plasmon lies at 0.56 eV, where the mean ε₁ rises through zero and ε₂, with the free electrons' part, is 0.33.", "Up to 8 eV, the mean ε₂ of the transitions between bands has local peaks of 3.7 at 0.9 eV and 5.6 at 2.0 eV. It is already over 1 at 0.3 eV, the lowest energy that is looked at, so no onset is given. But it falls under 1 higher up. Counting only energies below 5 eV, it stays there longest from 2.40 eV, and that stretch ends at 8.52 eV. It stays under 1 from the plasmon up to 0.76 eV, which is a clear window of 0.21 eV.", "Between 0.5 and 5 eV, a small sphere of it in water absorbs with its most prominent peak at 2.32 eV, where its cross-section for each volume is 40 μm² per μm³ and ε is −0.64 + 1.9i. The sphere's plasmon needs ε₁ near −3.5 and a small ε₂.", "The remaining notes are on the crystal's structure and ground state.", "The Cd ions lie on a symmetry axis and, by a rough count from the net moment, may have their d level partly filled. Uniform strains that split it led to no clearly lower state, but no run started from a Jahn–Teller distortion that alternates from ion to ion. So r²SCAN could have missed a gap that needs such a distortion, or an order of the orbitals or charges."]}, "run_times": {"this_property": ["r²SCAN single point with independent-particle optics (10 atoms, 8×8×8 k-mesh, 98 bands, k·p interpolation between the k-points, spin-polarised): 57 s on 4 vCPUs (Intel Xeon)."]}}